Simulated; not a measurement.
{"formula": "Ba4In2Te2S5", "space_group": "P4/mbm", "property": "core-level shift in X-ray photoemission", "of": {"line": "In 3d", "reference": "indium, in space group 139"}, "method": {"name": "r²SCAN without spin–orbit coupling, with a core electron taken out of one atom in a supercell of 52 atoms, and the valence electrons relaxed (ΔSCF). Our own script subtracts the reference crystal's result", "program": "VASP 6.6.1, with our DFT code and pydefect 0.10.1 for a charged supercell's images", "known_error": "In our tests on 31 lines of mostly covalent crystals with a gap and no oxygen or halogen, it missed the measured shifts by 0.3 eV on average, usually too high, and by about 0.9 in diamond, AlN and ZnS, while in ionic oxides most shifts were about 1 eV too high."}, "notes": ["The hole leaves the supercell charged. The screening part includes a correction of +0.31 eV for its periodic images, with the electrons' permittivity of 5.7 to 6.2 that our DFT code gives in r²SCAN.", "Counted from the valence band's top, as the known error's measurements of such crystals are too, a shift tells as much of that top as of the atom's charge. Counted from the Fermi level, as most spectra are, the line would lie higher by up to that top's real distance from the conduction band. The top is r²SCAN's, whose error differs between kinds of state, so a small shift between two crystals with unlike tops may be the functional's.", "If the valence band's top is mainly of the p states of Te, spin–orbit coupling would raise it, and the shift with it, by tenths of an eV.", "A positive shift is a higher binding energy than the reference's. The initial-state part is from the level's depth in the ground state, and the screening part is positive where the hole is screened less well than in the reference. Satellites, vibrations and surfaces are left out.", "The level's depth is from the crystal's own cell, and the screening part from two runs of the supercell with the same settings, with the hole and without. There the hole's atom is a species of its own, and the others may have softer PAW files.", "The reference was calculated at its measured structure.", "The remaining notes are on the crystal's structure and ground state.", "The gap in r²SCAN+rVV10 is typically 20 to 30% too narrow, by our tests.", "With spin–orbit coupling a gap in r²SCAN+rVV10 is usually too narrow, so it needn't be nearer the real one than the gap without."], "structure": {"cell": {"a": 8.37, "c": 11.042}, "sites": [["Ba", "4e", 0, 0, 0.2815], ["Ba", "4g", 0.1576, 0.6576, 0], ["In", "4f", 0, 0.5, 0.3396], ["Te", "4h", 0.185, 0.685, 0.5], ["S", "2a", 0, 0, 0], ["S", "8k", 0.3433, 0.8433, 0.1952]], "relaxed_in": "r²SCAN+rVV10", "starting_structure": "a calculated one from the Materials Project"}, "values": {"binding_energy_from_the_valence_band_top_eV": 443.92, "binding_energy_shift_eV": 0.02, "initial_state_part_eV": -0.84, "screening_part_eV": 0.87, "counted_from": "the valence band's top", "reference_counted_from": "the Fermi level"}, "ground_state": {"method": "r²SCAN+rVV10", "program": "our DFT code", "energy_above_hull_meV_per_atom": 0, "magnetic_order": "none"}, "run_times": {"this_property": ["Our DFT code, r²SCAN DFPT permittivity and Born charges with their ground state (26 atoms, 36 k-points, further k-points of its own for the field's response): 39 s on 16 vCPUs (AMD EPYC).", "pydefect, image-charge correction: 1 s on 4 vCPUs (Intel Xeon).", "Its runs, timed or not, include those on its reference."]}}